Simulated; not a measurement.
{"series": "Quadrupole couplings: perfect cells of amorphous In–Ga–Zn oxides with In:Ga = 1:2", "what_changes": "Zn's share of the cations, and the rate of cooling where the members' names differ in it", "about": "These values are gathered from the members' own records, and the series may have further members that aren't given here. A pair of members is compared in the methods that have both. The methods disagree on it if two put it in opposite orders, each by more than any stated margin, and it's otherwise too close to tell if one is within that margin. Signs are counted likewise. A percentage is null where the mean size is within the margin. Agreement between methods doesn't show that they're right.", "quantities": [{"quantity": "the mean over a film of the mean size of ¹¹⁵In's C_Q over a cell's atoms, in MHz", "methods_and_checks": ["Plane-wave PAW DFT in VASP 6.6.1, with the potentials In_d, Ga_d_GW, Zn, O and H, at 450 eV, in a periodic amorphous cell of about 72 metal atoms, made self-consistent at the one k-point (¼, ¼, ¼). Each run begins with a rough one in PBEsol, which in a charged cell gives a BRMIX warning, as it starts from neutral atoms. Every run is a single point at a structure that r²SCAN relaxed in our DFT code, in a cell that a learned potential had quenched. r²SCAN and LAK are meta-GGAs, and HSE06 is a screened hybrid. A quadrupole coupling, as NMR sees it, is C_Q = eQV_zz/h, where V_zz is the largest principal value in size of the electric field gradient at the nucleus, with the atoms at rest and no spin. η is that tensor's asymmetry, from 0 to 1, and near 1 the sign of C_Q means little. Q is 2.85783 for ²H, −25.58 for ¹⁷O, 772 for ¹¹⁵In, 107 for ⁷¹Ga and 122 for ⁶⁷Zn, in mb (Pyykkö, Mol. Phys. 116, 1328, 2018), the last good to 8%. The cores are frozen, so their polarisation is left out. Semicore r²SCAN frees the s and p shells under the metals' d shells, with their _sv_GW potentials at 520 eV. In, Ga and Zn count as bonded to O within 2.65, 2.35 and 2.5 Å, and to H within 2.45, 2.2 and 2.25, and H to O within 1.3. Against PySCF's r²SCAN with all electrons in 11 small molecules, the gradients at In, Ga and Zn were on average 10 to 12% too small with the usual potentials, and 2 to 4% with semicore ones, which free the next s and p shells. With either they were about 4% too small at O, and 3% too large at H. In four cells of amorphous InGaZnO₄, semicore potentials raised In's by 10%, Ga's by 9% and Zn's by 4%. No value here is corrected for that. In five defects' cells with the usual potentials, a cutoff of 600 eV or four k-points moved an element's in r²SCAN by under 1% on average. No larger cell was tried, and no second code has repeated a film. Against seven measured couplings of Zn, Ga and O in crystalline oxides and hydroxides, r²SCAN's median miss was 20%, which misses our bar of 15%, LAK's 20% and HSE06's 18%. r²SCAN's were 20 to 26% too small at three Ga, 43% at the one Zn, and up to 17% too large at three O. With semicore potentials, which we tried afterwards, its median miss was 18%. We found none at In or H, or in a film. The methods share their atoms, so they can agree on a difference that is only the sample's scatter."], "members": [{"member": "In:Ga:Zn = 1:2:0, cooled at 10 K/ps", "note": "Over 8 values, with a standard error of about 4.", "r²SCAN": 220.0, "LAK": 218.0, "HSE06": 231.0, "semicore r²SCAN": 238.0}, {"member": "In:Ga:Zn = 1:2:1, cooled at 10 K/ps", "note": "Over 8 values, with a standard error of about 6.", "r²SCAN": 212.0, "LAK": 210.0, "HSE06": 223.0, "semicore r²SCAN": 230.0}], "agreement": {"margin": 8.0, "all methods": {"on_each_member's_sign": {"agree": 2, "disagree": 0}, "on_each_pair's_order": {"agree": 0, "disagree": 0, "too_close_to_tell": 1}}, "LAK against r²SCAN": {"on_each_member's_sign": {"agree": 2, "disagree": 0}, "on_each_pair's_order": {"agree": 0, "disagree": 0, "too_close_to_tell": 1}, "mean_difference": -2.0, "mean_absolute_difference_as_percent_of_the_mean_size": 0.9, "mean_absolute_difference_in_changes_between_members_as_percent_of_their_mean_size": null}, "HSE06 against r²SCAN": {"on_each_member's_sign": {"agree": 2, "disagree": 0}, "on_each_pair's_order": {"agree": 0, "disagree": 0, "too_close_to_tell": 1}, "mean_difference": 11.0, "mean_absolute_difference_as_percent_of_the_mean_size": 5.1, "mean_absolute_difference_in_changes_between_members_as_percent_of_their_mean_size": null}, "semicore r²SCAN against r²SCAN": {"on_each_member's_sign": {"agree": 2, "disagree": 0}, "on_each_pair's_order": {"agree": 0, "disagree": 0, "too_close_to_tell": 1}, "mean_difference": 18.0, "mean_absolute_difference_as_percent_of_the_mean_size": 8.3, "mean_absolute_difference_in_changes_between_members_as_percent_of_their_mean_size": null}}}, {"quantity": "the mean over a film of the mean size of ¹⁷O's C_Q over a cell's atoms, in MHz", "methods_and_checks": ["Plane-wave PAW DFT in VASP 6.6.1, with the potentials In_d, Ga_d_GW, Zn, O and H, at 450 eV, in a periodic amorphous cell of about 72 metal atoms, made self-consistent at the one k-point (¼, ¼, ¼). Each run begins with a rough one in PBEsol, which in a charged cell gives a BRMIX warning, as it starts from neutral atoms. Every run is a single point at a structure that r²SCAN relaxed in our DFT code, in a cell that a learned potential had quenched. r²SCAN and LAK are meta-GGAs, and HSE06 is a screened hybrid. A quadrupole coupling, as NMR sees it, is C_Q = eQV_zz/h, where V_zz is the largest principal value in size of the electric field gradient at the nucleus, with the atoms at rest and no spin. η is that tensor's asymmetry, from 0 to 1, and near 1 the sign of C_Q means little. Q is 2.85783 for ²H, −25.58 for ¹⁷O, 772 for ¹¹⁵In, 107 for ⁷¹Ga and 122 for ⁶⁷Zn, in mb (Pyykkö, Mol. Phys. 116, 1328, 2018), the last good to 8%. The cores are frozen, so their polarisation is left out. Semicore r²SCAN frees the s and p shells under the metals' d shells, with their _sv_GW potentials at 520 eV. In, Ga and Zn count as bonded to O within 2.65, 2.35 and 2.5 Å, and to H within 2.45, 2.2 and 2.25, and H to O within 1.3. Against PySCF's r²SCAN with all electrons in 11 small molecules, the gradients at In, Ga and Zn were on average 10 to 12% too small with the usual potentials, and 2 to 4% with semicore ones, which free the next s and p shells. With either they were about 4% too small at O, and 3% too large at H. In four cells of amorphous InGaZnO₄, semicore potentials raised In's by 10%, Ga's by 9% and Zn's by 4%. No value here is corrected for that. In five defects' cells with the usual potentials, a cutoff of 600 eV or four k-points moved an element's in r²SCAN by under 1% on average. No larger cell was tried, and no second code has repeated a film. Against seven measured couplings of Zn, Ga and O in crystalline oxides and hydroxides, r²SCAN's median miss was 20%, which misses our bar of 15%, LAK's 20% and HSE06's 18%. r²SCAN's were 20 to 26% too small at three Ga, 43% at the one Zn, and up to 17% too large at three O. With semicore potentials, which we tried afterwards, its median miss was 18%. We found none at In or H, or in a film. The methods share their atoms, so they can agree on a difference that is only the sample's scatter."], "members": [{"member": "In:Ga:Zn = 1:2:0, cooled at 10 K/ps", "note": "Over 8 values, with a standard error of about 0.06.", "r²SCAN": 4.5, "LAK": 4.22, "HSE06": 4.67, "semicore r²SCAN": 4.51}, {"member": "In:Ga:Zn = 1:2:1, cooled at 10 K/ps", "note": "Over 8 values, with a standard error of about 0.05.", "r²SCAN": 4.13, "LAK": 3.87, "HSE06": 4.29, "semicore r²SCAN": 4.13}], "agreement": {"margin": 0.08, "all methods": {"on_each_member's_sign": {"agree": 2, "disagree": 0}, "on_each_pair's_order": {"agree": 1, "disagree": 0}}, "LAK against r²SCAN": {"on_each_member's_sign": {"agree": 2, "disagree": 0}, "on_each_pair's_order": {"agree": 1, "disagree": 0}, "mean_difference": -0.27, "mean_absolute_difference_as_percent_of_the_mean_size": 6.3, "mean_absolute_difference_in_changes_between_members_as_percent_of_their_mean_size": 5.4}, "HSE06 against r²SCAN": {"on_each_member's_sign": {"agree": 2, "disagree": 0}, "on_each_pair's_order": {"agree": 1, "disagree": 0}, "mean_difference": 0.165, "mean_absolute_difference_as_percent_of_the_mean_size": 3.8, "mean_absolute_difference_in_changes_between_members_as_percent_of_their_mean_size": 2.7}, "semicore r²SCAN against r²SCAN": {"on_each_member's_sign": {"agree": 2, "disagree": 0}, "on_each_pair's_order": {"agree": 1, "disagree": 0}, "mean_difference": 0.005, "mean_absolute_difference_as_percent_of_the_mean_size": 0.1, "mean_absolute_difference_in_changes_between_members_as_percent_of_their_mean_size": 2.7}}}, {"quantity": "the mean over a film of the mean size of ⁷¹Ga's C_Q over a cell's atoms, in MHz", "methods_and_checks": ["Plane-wave PAW DFT in VASP 6.6.1, with the potentials In_d, Ga_d_GW, Zn, O and H, at 450 eV, in a periodic amorphous cell of about 72 metal atoms, made self-consistent at the one k-point (¼, ¼, ¼). Each run begins with a rough one in PBEsol, which in a charged cell gives a BRMIX warning, as it starts from neutral atoms. Every run is a single point at a structure that r²SCAN relaxed in our DFT code, in a cell that a learned potential had quenched. r²SCAN and LAK are meta-GGAs, and HSE06 is a screened hybrid. A quadrupole coupling, as NMR sees it, is C_Q = eQV_zz/h, where V_zz is the largest principal value in size of the electric field gradient at the nucleus, with the atoms at rest and no spin. η is that tensor's asymmetry, from 0 to 1, and near 1 the sign of C_Q means little. Q is 2.85783 for ²H, −25.58 for ¹⁷O, 772 for ¹¹⁵In, 107 for ⁷¹Ga and 122 for ⁶⁷Zn, in mb (Pyykkö, Mol. Phys. 116, 1328, 2018), the last good to 8%. The cores are frozen, so their polarisation is left out. Semicore r²SCAN frees the s and p shells under the metals' d shells, with their _sv_GW potentials at 520 eV. In, Ga and Zn count as bonded to O within 2.65, 2.35 and 2.5 Å, and to H within 2.45, 2.2 and 2.25, and H to O within 1.3. Against PySCF's r²SCAN with all electrons in 11 small molecules, the gradients at In, Ga and Zn were on average 10 to 12% too small with the usual potentials, and 2 to 4% with semicore ones, which free the next s and p shells. With either they were about 4% too small at O, and 3% too large at H. In four cells of amorphous InGaZnO₄, semicore potentials raised In's by 10%, Ga's by 9% and Zn's by 4%. No value here is corrected for that. In five defects' cells with the usual potentials, a cutoff of 600 eV or four k-points moved an element's in r²SCAN by under 1% on average. No larger cell was tried, and no second code has repeated a film. Against seven measured couplings of Zn, Ga and O in crystalline oxides and hydroxides, r²SCAN's median miss was 20%, which misses our bar of 15%, LAK's 20% and HSE06's 18%. r²SCAN's were 20 to 26% too small at three Ga, 43% at the one Zn, and up to 17% too large at three O. With semicore potentials, which we tried afterwards, its median miss was 18%. We found none at In or H, or in a film. The methods share their atoms, so they can agree on a difference that is only the sample's scatter."], "members": [{"member": "In:Ga:Zn = 1:2:0, cooled at 10 K/ps", "note": "Over 8 values, with a standard error of about 0.3.", "r²SCAN": 17.0, "LAK": 17.1, "HSE06": 17.6, "semicore r²SCAN": 18.5}, {"member": "In:Ga:Zn = 1:2:1, cooled at 10 K/ps", "note": "Over 8 values, with a standard error of about 0.4.", "r²SCAN": 16.3, "LAK": 16.4, "HSE06": 16.9, "semicore r²SCAN": 17.8}], "agreement": {"margin": 0.6, "all methods": {"on_each_member's_sign": {"agree": 2, "disagree": 0}, "on_each_pair's_order": {"agree": 1, "disagree": 0}}, "LAK against r²SCAN": {"on_each_member's_sign": {"agree": 2, "disagree": 0}, "on_each_pair's_order": {"agree": 1, "disagree": 0}, "mean_difference": 0.1, "mean_absolute_difference_as_percent_of_the_mean_size": 0.6, "mean_absolute_difference_in_changes_between_members_as_percent_of_their_mean_size": 0.0}, "HSE06 against r²SCAN": {"on_each_member's_sign": {"agree": 2, "disagree": 0}, "on_each_pair's_order": {"agree": 1, "disagree": 0}, "mean_difference": 0.6, "mean_absolute_difference_as_percent_of_the_mean_size": 3.6, "mean_absolute_difference_in_changes_between_members_as_percent_of_their_mean_size": 0.0}, "semicore r²SCAN against r²SCAN": {"on_each_member's_sign": {"agree": 2, "disagree": 0}, "on_each_pair's_order": {"agree": 1, "disagree": 0}, "mean_difference": 1.5, "mean_absolute_difference_as_percent_of_the_mean_size": 9.0, "mean_absolute_difference_in_changes_between_members_as_percent_of_their_mean_size": 0.0}}}]}